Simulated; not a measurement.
{"film": "amorphous In–Ga–Zn oxide (In:Ga:Zn = 1:2:1)", "defect": "one added H", "method": "Plane-wave PAW DFT in VASP 6.6.1, with the potentials In_d, Ga_d_GW, Zn, O and H, at 450 eV, in a periodic amorphous cell of about 72 metal atoms, made self-consistent at the one k-point (¼, ¼, ¼). Each run begins with a rough one in PBEsol, which in a charged cell gives a BRMIX warning, as it starts from neutral atoms. Every run is a single point at a structure that r²SCAN relaxed in our DFT code, in a cell that a learned potential had quenched. A defect's structure is a minimum from a search about one site. It needn't be the lowest there, nor its charge the stable one. The cell has one defect for about 100 O, and a uniform background cancels any charge. Its O are matched to the perfect film's by the least movement, which also names any vacant site, and a distance from the defect is from the nearest of that site and its H. r²SCAN and LAK are meta-GGAs, and HSE06 is a screened hybrid. A quadrupole coupling, as NMR sees it, is C_Q = eQV_zz/h, where V_zz is the largest principal value in size of the electric field gradient at the nucleus, with the atoms at rest and no spin. η is that tensor's asymmetry, from 0 to 1, and near 1 the sign of C_Q means little. Q is 2.85783 for ²H, −25.58 for ¹⁷O, 772 for ¹¹⁵In, 107 for ⁷¹Ga and 122 for ⁶⁷Zn, in mb (Pyykkö, Mol. Phys. 116, 1328, 2018), the last good to 8%. The cores are frozen, so their polarisation is left out. The atoms described are any H, any hydroxyl's O, the nearest metal to any H on metal and, where electrons are trapped, the nearby metal or pair of metals whose spheres gain most s electrons in r²SCAN. Beside an H, those must also match the metals that hold the electrons in our DFT code. If that leaves no O or no metal, the most changed one is added, which is that within 4 Å whose 1s level the defect moves most, up or down. In, Ga and Zn count as bonded to O within 2.65, 2.35 and 2.5 Å, and to H within 2.45, 2.2 and 2.25, and H to O within 1.3.", "film's_making": "The film is modelled by 8 cubic, periodic and stoichiometric cells of 171 atoms, with no surface and no hydrogen of their own. A learned potential cooled each from a melt, at 10 K/ps from 1,900 to 700 K, at no pressure. r²SCAN relaxed the cells to zero pressure, though a cube keeps a shear stress of about 1 GPa, and aged them: it put a vacancy (neutral, and +2) or a proton at each O, or a hydride beside each metal atom, relaxed, undid that and relaxed again, and kept any form that was over 0.04 eV lower with no O–O or metal–metal bond. A wider search can still find lower ones. A sputtered or ALD film isn't made so, and its structure may differ.", "known_errors": "Against PySCF's r²SCAN with all electrons in 11 small molecules, the gradients at In, Ga and Zn were on average 10 to 12% too small with the usual potentials, and 2 to 4% with semicore ones, which free the next s and p shells. With either they were about 4% too small at O, and 3% too large at H. In four cells of amorphous InGaZnO₄, semicore potentials raised In's by 10%, Ga's by 9% and Zn's by 4%. No value here is corrected for that. In five defects' cells with the usual potentials, a cutoff of 600 eV or four k-points moved an element's in r²SCAN by under 1% on average. No larger cell was tried, and no second code has repeated a film.", "lab_check": "Against seven measured couplings of Zn, Ga and O in crystalline oxides and hydroxides, r²SCAN's median miss was 20%, which misses our bar of 15%, LAK's 20% and HSE06's 18%. r²SCAN's were 20 to 26% too small at three Ga, 43% at the one Zn, and up to 17% too large at three O. With semicore potentials, which we tried afterwards, its median miss was 18%. We found none at In or H, or in a film.", "series": "Quadrupole couplings: added H atoms in amorphous In–Ga–Zn oxide (In:Ga:Zn = 1:2:1)", "cell": {"name": "cell 8, site 164", "atoms_with_no_defect": "In18 Ga36 Zn18 O99", "side_Å": 12.93, "film's_density_g/cm³": 5.66}, "charge": "−1", "hydrogen_is": "a hydroxyl", "atoms_within_4_Å_of_the_defect_or_described_below,_by_their_numbers_in_this_cell,_xyz_in_Å": "H 171: 0.00 0.00 0.00; O 163: -0.83 0.19 -0.45; Zn 64: -2.04 -1.04 0.41; Zn 68: 1.25 1.99 -0.50; O 168: 2.44 0.44 -0.46; Zn 71: -0.66 0.56 -2.42; Ga 31: 2.14 -1.25 -1.27; O 152: 0.90 2.34 1.37; O 121: 0.58 -1.42 -2.46; O 129: -1.43 -1.21 2.28; O 160: 1.97 -0.36 2.26; O 84: 0.06 2.33 -1.93; O 164: -1.28 -2.79 -0.59; Ga 33: -2.00 0.42 2.84; O 107: -3.44 0.41 1.13; Ga 40: 3.52 0.22 1.22; Ga 50: -0.63 -2.87 -2.33; O 112: -1.96 2.31 2.25; In 12: 2.45 -2.80 0.79; In 1: 1.25 1.39 3.31; Ga 35: -0.46 3.49 1.83; O 170: -3.41 -1.33 -1.55", "about_this_form": ["The perfect film here is a lower form of the cell, to which the search for this defect led.", "Its H is bonded as at charge +1, and metals nearby trap the two further electrons. Except in Ga-rich films with no In, such forms nearly always lie over their site's form at +1 in HSE06, even with the Fermi level at the conduction edge.", "The film doesn't go back once this defect is undone, so its changes include a lasting rearrangement."], "nuclei": [{"nucleus": "²H of atom 171", "is": "a hydroxyl's H", "neighbours_(and_how_many_O_each_metal_has)": "nearest O at 0.967 and 2.52 Å; its O has Zn at 1.93 Å (6 O), Zn at 2.02 Å (5 O)", "C_Q_MHz": {"r²SCAN": 0.3, "LAK": 0.301, "HSE06": 0.302}, "η": {"r²SCAN": 0.06, "LAK": 0.06, "HSE06": 0.06}}, {"nucleus": "¹⁷O of atom 163", "is": "a hydroxyl's O", "neighbours_(and_how_many_O_each_metal_has)": "Zn at 1.93 Å (6 O), Zn at 2.02 Å (5 O); H at 0.967 Å", "from_the_defect_Å": 0.97, "in_the_perfect_film": "Ga at 1.90 Å (4 O), Zn at 2.06 Å (4 O), In at 2.16 Å (6 O), Ga at 2.24 Å (5 O)", "moved_from_there_Å": 2.76, "in_the_perfect_film_in_r²SCAN": {"C_Q_MHz": -2.9, "η": 0.84}, "C_Q_MHz": {"r²SCAN": -7.51, "LAK": -7.79, "HSE06": -7.54}, "η": {"r²SCAN": 0.71, "LAK": 0.62, "HSE06": 0.73}}, {"nucleus": "¹¹⁵In of atom 12", "is": "a metal with a share of the trapped electrons", "neighbours": "O at 2.06, 2.14, 2.26 and 2.35 Å; nearest metal Ga at 2.60 Å", "from_the_defect_Å": 3.8, "in_the_perfect_film": "O at 2.05, 2.07, 2.11, 2.14, 2.29 and 2.40 Å; nearest metal Zn at 2.90 Å", "moved_from_there_Å": 0.35, "s_electrons_gained_in_r²SCAN": 0.14, "in_the_perfect_film_in_r²SCAN": {"C_Q_MHz": -153, "η": 0.07}, "C_Q_MHz": {"r²SCAN": -364, "LAK": -373, "HSE06": -388}, "η": {"r²SCAN": 0.61, "LAK": 0.58, "HSE06": 0.58}}, {"nucleus": "⁷¹Ga of atom 31", "is": "a metal with a share of the trapped electrons", "neighbours": "O at 1.89, 1.93 and 1.98 Å; nearest metal In at 2.60 Å", "from_the_defect_Å": 2.78, "in_the_perfect_film": "O at 1.83, 1.84, 1.86, 2.16 and 2.24 Å; nearest metal Ga at 2.98 Å", "moved_from_there_Å": 0.4, "s_electrons_gained_in_r²SCAN": 0.1, "in_the_perfect_film_in_r²SCAN": {"C_Q_MHz": 33.3, "η": 0.34}, "C_Q_MHz": {"r²SCAN": 21.4, "LAK": 22.3, "HSE06": 22.1}, "η": {"r²SCAN": 0.68, "LAK": 0.77, "HSE06": 0.69}}], "other_atoms_within_4_Å": {"columns": "the atom (and its neighbours), its distance from the defect in Å, C_Q in MHz in the perfect film in r²SCAN, the same here in r²SCAN, LAK and HSE06, and η here in r²SCAN", "rows": ["Zn 64 (6 O, was 5 O) 2.33 27.0 -16.5 -16.5 -16.7 0.57", "Zn 68 (4 O) 2.40 -22.8 -20.5 20.9 -21.4 0.99", "O 168 (Ga2Zn) 2.52 -3.61 4.26 4.04 4.38 0.56", "Zn 71 (5 O, was 4 O) 2.57 23.7 -20.3 -20.6 -20.9 0.87", "O 152 (In2GaZn, was InGaZn) 2.86 4.39 3.37 3.14 3.50 0.34", "O 121 (InGa2Zn, was InGa2) 2.90 4.84 -2.95 -2.86 -3.07 0.74", "O 129 (GaZn2) 2.95 3.52 3.72 3.53 3.77 0.91", "O 160 (InGaZn, was In2GaZn) 3.02 4.58 4.64 4.36 4.81 0.48", "O 84 (GaZn3, was GaZn2) 3.02 4.61 2.82 2.69 2.90 0.36", "O 164 (Ga2Zn2) 3.13 2.74 -3.78 -3.63 -3.88 0.79", "Ga 33 (5 O) 3.50 -17.3 -18.4 -18.4 -19.3 0.62", "O 107 (InGaZn3) 3.64 -1.75 -1.38 -1.35 -1.35 0.28", "Ga 40 (5 O, was 6 O) 3.73 17.1 14.6 14.8 15.1 0.26", "Ga 50 (4 O) 3.75 15.1 15.5 15.6 16.0 0.50", "O 112 (In2Ga2) 3.77 2.95 2.81 2.58 3.02 0.72", "In 1 (6 O, was 5 O) 3.80 301 190 190 197 0.93", "Ga 35 (4 O) 3.96 22.3 24.0 24.3 24.9 0.63", "O 170 (Ga2Zn2) 3.98 4.20 4.95 4.67 5.10 0.05"]}, "run_times": ["r²SCAN ground state, with core levels and field gradients, in VASP, 2 runs (171 to 172 atoms): 722 to 1,100 s each on 16 vCPUs (AMD EPYC, Intel Xeon).", "LAK ground state, with core levels and field gradients, in VASP (172 atoms): 859 s on 16 vCPUs (AMD EPYC).", "HSE06 ground state, with core levels and field gradients, in VASP (172 atoms): 2,860 s on 16 vCPUs (Intel Xeon)."]}